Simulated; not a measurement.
{"formula": "Cs2LiNiBr6", "space_group": "P-3m1", "property": "magnetocrystalline anisotropy and orbital moments", "method": {"name": "r²SCAN with spin–orbit coupling, by second variation with a local stand-in for r²SCAN's exchange–correlation kernel in the spins' response", "program": "dft", "known_error": "On 20 ferromagnetic metals in our tests, given their measured structures and orders, it had the measured easy direction for 15 and the anisotropy constant within a factor of two for 10, but another order can reverse its sign."}, "notes": ["These values belong to the calculated collinear order, which may well not be the real one, and another order would have others.", "The finest k-mesh has 1,200 points, with 164 empty bands and a smearing of 0.1 eV.", "The remaining notes are on the crystal's structure and ground state.", "r²SCAN+U+rVV10 can choose the wrong magnetic order, or give one to a crystal that really has none."], "caution": "The crystal's structure or ground state is in some doubt; see the notes after the results.", "structure": {"cell": {"a": 7.34, "c": 6.355}, "sites": [["Cs", "2d", "1/3", "2/3", 0.2468], ["Li", "1a", 0, 0, 0], ["Ni", "1b", 0, 0, 0.5], ["Br", "6i", 0.1613, 0.8387, 0.7308]], "relaxed_in": "r²SCAN+U+rVV10 (U = 2.4 eV on Ni)", "starting_structure": "a calculated one from the Alexandria database"}, "values": {"anisotropy_constant_MJ_per_m3": null}, "ground_state": {"method": "r²SCAN+U+rVV10", "program": "dft", "energy_above_hull_meV_per_atom": 50, "magnetic_order": "ferromagnetic", "kind_of_order_is_decided_in_this_method": false}, "notes_on_the_results": {"notes": ["None of the figures below is given as a value, since it is an oxide or a halide that comes out as a metal, which is often false and then spoils the anisotropy.", "Spin–orbit coupling is added to the collinear state by second variation. In r²SCAN the spin moments within atomic spheres are Ni 1.13 μB. This calculation leaves out the U, so its moments and gap differ from the ground state's.", "The spins come out lying in the plane at right angles to c. Along c they cost 0.73 meV per magnetic atom more, so K = −0.395 MJ/m³, to within about 0.083 from the k-points and their smearing.", "Orbital moments within atomic spheres, in second variation, with the spins along c and then along a, and positive where parallel to the atom's spin: Ni 0.061 and 0.055; Br 0.014 and 0.007 μB.", "The remaining notes are on the crystal's structure and ground state.", "The magnetic order is undecided, since the lowest states are too close to rank with confidence.", "The crystal comes out as a metal with its U, which suits insulators: a U favours moments, and an order of charges or orbitals that would open a gap can be missed."]}, "run_times": {"this_property": ["r²SCAN single point with force-theorem magnetic anisotropy, 4 runs (10 atoms, 150 k-points, spin-polarised): from 42 s to 2.3 min (1,200-point k-mesh for the non-self-consistent bands) on 16 vCPUs, summing to 4.6 min.", "pymatgen, Ewald sums of magnetic dipoles: 1 s on 4 vCPUs (Intel Xeon).", "Together these used 73 vCPU-minutes."]}}